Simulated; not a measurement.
{"formula": "Cs3Bi2Br9", "space_group": "P-3m1", "property": "point defect", "of": {"defect": "Mg on Bi's site"}, "method": {"name": "HSE06 supercell at one k-point, with the atoms held where r²SCAN+rVV10 left them after a search in PBEsol, and corrected for its size", "program": "VASP 6.6.1, with our DFT code for the band gap and the permittivities, and pydefect 0.10.1 for the correction", "known_error": "Only two deep acceptors' levels were checked, which were 0.06 and 0.13 eV deeper than measured; it binds localised holes less deeply than our study in r²SCAN, by up to 2 eV in the widest gaps."}, "notes": ["Only the nearest neighbours are listed, so longer bonds may be left out.", "In such a compound of Bi, HSE06's gap may be too wide as well as too narrow, and the levels' depths err with it.", "The remaining notes are on the crystal's structure and ground state.", "Without spin–orbit coupling, the gap in r²SCAN+rVV10 of a compound of Pb, Bi or Po can be far wider than the real one, as it is in PbTe and Bi₂Te₃.", "With spin–orbit coupling a gap in r²SCAN+rVV10 is usually too narrow, so it needn't be nearer the real one than the gap without."], "caution": "Some of these results are doubtful; see the notes after them.", "structure": {"cell": {"a": 7.896, "c": 9.798}, "sites": [["Cs", "1a", 0, 0, 0], ["Cs", "2d", "1/3", "2/3", 0.336], ["Bi", "2d", "1/3", "2/3", 0.8068], ["Br", "3e", 0.5, 0, 0], ["Br", "6i", 0.1638, 0.8362, 0.6593]], "relaxed_in": "r²SCAN+rVV10", "starting_structure": "a measured one from the Crystallography Open Database"}, "values": {"host_band_gap_eV": 3.13, "stable_charges": [0, -1], "further_charges_may_be_stable": true, "transition_levels": [{"charges": "0/-1", "above_valence_band_eV": null, "below_conduction_band_eV": null}]}, "ground_state": {"method": "r²SCAN+rVV10", "program": "our DFT code", "energy_above_hull_meV_per_atom": 0, "magnetic_order": "none"}, "notes_on_the_results": {"notes": ["Charges from +1 to −1 were calculated, in a supercell of 56 atoms whose images lie 9.8 Å apart. There, at one mean-value k-point, away from Γ, VASP relaxed ten defect structures with PBEsol, and then, with r²SCAN+rVV10, the best at each charge that the defect held. A relaxation stops, often at its first step in the second functional, once it is predicted to gain under 4 meV more in the first or 8 meV in the second, and that gain is counted. One that runs out of steps may have up to 50 meV left. The size correction (after Kumagai and Oba) uses a static permittivity taken as 9.5 to 9.7 by axis. In our DFT code's perturbation theory with r²SCAN a polar vibration is too near zero in frequency to fix the permittivity, and that vibration is taken as real and very soft.", "VASP then ran HSE06 on two of the defect's structures and on the perfect cell, with the atoms held. Those are the states that were stable in r²SCAN or might become so, and the hybrid hasn't tested any other charge. The valence-band top is the perfect cell's highest level, moved by r²SCAN's step from its k-point to the true top, and the gap of 3.1 eV is HSE06's by our DFT code. These values leave out spin–orbit coupling, which narrows the ground state's gap by 0.85 eV.", "As the Fermi level rises through the gap, the defect's charge goes from 0 to −1. (0/−1) isn't settled: at a charge of 0, the study in r²SCAN, with self-interaction taken out, traps its hole, and the hybrid binds it less than that study does, and by under 0.6 eV if at all, on a structure from that study. It isn't known whether the defect can turn positive.", "Counting from the valence-band top, the study from r²SCAN+rVV10's energies, in the same gap, has (0/−1) at 1.18 eV. That study's energy at a charge of 0 isn't plain r²SCAN's, whose self-interaction tends to spread a carrier. The trapped hole's energy is taken from its orbital, as calculated in the same structure without that carrier.", "At a charge of −1, it has 6 Br at 2.56 to 2.86 Å, where Bi had 6 Br at 2.73 to 2.96 Å.", "With self-interaction taken out, the study in r²SCAN traps a hole 1.18 eV from the valence-band top, at a charge of 0. Methods can differ by half an eV or more on such a carrier, even on one structure.", "At a charge of −1 at least one starting structure didn't settle, or rearranged the whole cell, and is left out.", "These further numbers aren't settled. A state at a charge of 0 isn't counted, since a carrier is bound less than in r²SCAN with its self-interaction taken out. If it is counted, then by HSE06's own states, at 0 and −1, (0/−1) lies 0.31 eV above the valence-band top.", "No starting structure put a second hole into the first one's distortion, so a state with two may lie lower than any here, which would deepen its level or add one.", "Another form of this crystal is 4 meV per atom lower, so this one may be unstable to a distortion that this supercell can't hold."]}, "run_times": {"this_property": ["Our DFT code, r²SCAN single point, 2 runs (14 atoms): 8 s (18 k-points) and 23 s (100 k-points) on 4 vCPUs (AMD EPYC).", "Our DFT code, r²SCAN single point with band energies (14 atoms, 18 k-points, bands at 45 k-points): 11 s on 16 vCPUs (AMD EPYC).", "Our DFT code, r²SCAN single point with band energies (14 atoms, 18 k-points, bands at 15 k-points): 18 s on 4 vCPUs (AMD EPYC).", "Our DFT code, HSE06 single point with band energies (14 atoms, 18 k-points, bands at 2 k-points): 85 s on 16 vCPUs (Intel Xeon).", "Our DFT code, r²SCAN single point with band energies (14 atoms, 36 k-points, bands at 4 k-points): 14 s on 4 vCPUs (Intel Xeon).", "Our DFT code, r²SCAN DFPT Γ-point phonons, permittivity and Born charges with their ground state (14 atoms, 36 k-points, further k-points of its own for the field's response): 56 s on 16 vCPUs (Intel Xeon).", "pydefect, finite-size charge corrections, 17 runs: 2 to 3 s each on 4 vCPUs, summing to 41 s.", "Its runs, timed or not, include those on the perfect crystal, and the semilocal search for the defect's structures."]}}